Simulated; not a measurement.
{"formula": "Ca3RuO6", "space_group": "P2_1/c", "property": "magnetic moments under pressure", "method": {"name": "r²SCAN, from cells of slightly less and more volume with the shape and atoms relaxed, at 0 K", "program": "dft", "known_error": "In our tests of r²SCAN on three strongly magnetic metals, the net moment's fall with pressure was within 12% of the measured one in two of them, but three times too small in YFe₂, and in 29 crystals whose d ln m/d ln V was 1 or more, another meta-GGA found no magnetic order in half, and typically differed by a factor of two in the rest."}, "notes": ["The remaining notes are on the crystal's structure and ground state.", "Without a U, r²SCAN can turn an insulating oxide or halide with moments into a metal.", "r²SCAN can give a metal moments that are too large, or that the real one lacks, and can choose the wrong order."], "caution": "The crystal's structure or ground state is in some doubt; see the notes after the results.", "values": {"log_moment_slope_with_log_volume": 0.12, "hydrostatic_bulk_modulus_GPa": 129}, "structure": {"cell": {"a": 5.511, "b": 5.788, "c": 9.641, "beta": 124.73}, "sites": [["Ca", "2a", 0, 0, 0], ["Ca", "4e", 0.2657, 0.0632, 0.7461], ["Ru", "2d", 0.5, 0, 0.5], ["O", "4e", 0.1592, 0.0478, 0.2749], ["O", "4e", 0.2735, 0.6791, 0.0555], ["O", "4e", 0.4009, 0.2242, 0.0688]], "relaxed_in": "r²SCAN", "starting_structure": "a guess, made by putting other elements into another crystal's structure, and relaxing or resizing it with learned potentials"}, "ground_state": {"method": "r²SCAN", "program": "dft", "energy_above_hull_meV_per_atom": 8, "magnetic_order": "ferromagnetic"}, "notes_on_the_results": {"notes": ["With 2% less and more volume (steps of 0.02 in ln V), and the shape and atoms relaxed, in the same magnetic order, the pressure changes by +2.70 and −2.47 GPa, which is a bulk modulus of 129 GPa. Each 1% of volume changes a by 0.36%, b by 0.25% and c by 0.34%, and the angles too.", "The integral of the spin density's size, which is 0.21 μB per atom, changes by −0.24% when squeezed and by +0.25% when stretched, so d ln m/d ln V is 0.12. The net moment doesn't change.", "The remaining notes are on the crystal's structure and ground state.", "The ground state leaves out spin–orbit coupling, which is strong on Ru, and can change or remove the moments, and with them the order and any gap."]}, "run_times": {"this_property": ["r²SCAN relaxation in a fixed cell, 9 runs (20 atoms, 350 k-points, spin-polarised): from 38 s (1 step) to 1.9 min (5 steps) on 16 vCPUs (AMD EPYC), summing to 11 min."]}}